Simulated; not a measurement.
{"series": "on bare W(110): a precursor of Si dissociates at its bond to H", "what_changes": "the rest of the precursor", "about": "These values are gathered from the members' own records, and the series may have further members that aren't given here. A pair of members is compared in the methods that have both. The methods disagree on it if two put it in opposite orders, each by more than any stated margin, and it's otherwise too close to tell if one is within that margin. Signs are counted likewise. A percentage is null where the mean size is within the margin. Agreement between methods doesn't show that they're right.", "quantities": [{"quantity": "the largest rise on the whole way from the reactants to the products, any desorption included, in eV", "methods_and_checks": ["Plane-wave PAW DFT on slabs in the DFT code, with no zero-point terms. A learned potential proposed the structures, r²SCAN+rVV10 converged them, and any other method is a single point on those. This sort of step missed our check against measurements. Against 10 barriers from the gas to the dissociation of H₂, CH₄ and NH₃ on elemental metals, derived from experiments, r²SCAN+rVV10 was off by 0.34 eV on average (55% of their mean size), and too low in 9. Of 24 differences over 0.3 eV between those cases, r²SCAN+rVV10 had the right sign in 24, and was off by 0.26 eV (35%) on average. Most of the references are for a rigid face, where ours relaxes. That of H₂ on Ru is on the way in from the gas, where ours is a later saddle. No precursor was checked. RPBE has no dispersion term, so can put a state that dispersion binds, as it does a large adsorbed molecule, far too high. The methods' agreement is therefore also counted without it."], "members": [{"member": "SiHMe₃", "note": "No saddle was found.", "r²SCAN+rVV10": 0.0}, {"member": "SiH₄", "r²SCAN+rVV10": 0.02, "rev-vdW-DF2": 0.02, "RPBE": 0.03}]}, {"quantity": "the reaction energy, in eV", "methods_and_checks": ["Plane-wave PAW DFT on slabs in the DFT code, with no zero-point terms. A learned potential proposed the structures, r²SCAN+rVV10 converged them, and any other method is a single point on those. This sort of step missed our check against measurements. Against 10 barriers from the gas to the dissociation of H₂, CH₄ and NH₃ on elemental metals, derived from experiments, r²SCAN+rVV10 was off by 0.34 eV on average (55% of their mean size), and too low in 9. Of 24 differences over 0.3 eV between those cases, r²SCAN+rVV10 had the right sign in 24, and was off by 0.26 eV (35%) on average. Most of the references are for a rigid face, where ours relaxes. That of H₂ on Ru is on the way in from the gas, where ours is a later saddle. No precursor was checked. RPBE has no dispersion term, so can put a state that dispersion binds, as it does a large adsorbed molecule, far too high. The methods' agreement is therefore also counted without it."], "members": [{"member": "SiHMe₃", "r²SCAN+rVV10": -2.35, "rev-vdW-DF2": -1.92, "RPBE": -0.69}, {"member": "SiH₄", "r²SCAN+rVV10": -3.52, "rev-vdW-DF2": -2.99, "RPBE": -2.38}], "agreement": {"margin": 0.03, "all methods but RPBE": {"on_each_member's_sign": {"agree": 2, "disagree": 0}, "on_each_pair's_order": {"agree": 1, "disagree": 0}}, "all methods": {"on_each_member's_sign": {"agree": 2, "disagree": 0}, "on_each_pair's_order": {"agree": 1, "disagree": 0}}, "rev-vdW-DF2 against r²SCAN+rVV10": {"on_each_member's_sign": {"agree": 2, "disagree": 0}, "on_each_pair's_order": {"agree": 1, "disagree": 0}, "mean_difference": 0.48, "mean_absolute_difference_as_percent_of_the_mean_size": 16.4, "mean_absolute_difference_in_changes_between_members_as_percent_of_their_mean_size": 8.5}, "RPBE against r²SCAN+rVV10": {"on_each_member's_sign": {"agree": 2, "disagree": 0}, "on_each_pair's_order": {"agree": 1, "disagree": 0}, "mean_difference": 1.4, "mean_absolute_difference_as_percent_of_the_mean_size": 47.7, "mean_absolute_difference_in_changes_between_members_as_percent_of_their_mean_size": 44.4}}}]}